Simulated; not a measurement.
{"formula": "AgCuHgSnTe4", "space_group": "I-4", "property": "Seebeck coefficient against doping and temperature", "of": {"carriers": "holes"}, "method": {"name": "Boltzmann equation at a constant relaxation time, on r²SCAN's bands with spin–orbit coupling and without rVV10", "program": "The DFT code and BoltzTraP2 26.3.1", "known_error": "In our tests on six undoped semimetals at 300 K, it had the wrong sign in four, and missed the measured coefficients by 9 to 177 μV/K. In later tests with the DFT code on ScAs and WSi₂, whose bands overlap by over 1 eV, it had the right signs, and missed their small coefficients by up to 7 μV/K. Our only test on a doped crystal whose bands overlap by over 0.1 eV in r²SCAN was Cu₃SbSe₄, which is really a semiconductor, and there it missed measured coefficients by up to 340 μV/K."}, "notes": ["BoltzTraP2 interpolated the bands from 619 k-points that symmetry leaves distinct, and misses further points near the edges by about 1 meV.", "Each mass is that of one parabolic band with as many holes and the same conductivity or Seebeck coefficient. Those are of the holes alone, and count the undoped crystal's own among them.", "The values without an axis are for grains of all orientations side by side.", "While one sign of carrier conducts, the coefficient depends on how the relaxation time changes with energy, and not on its length. The second set of values has scattering in proportion to the density of states, which in doped crystals missed measurements by more, nearly always falling short, and sometimes had the wrong sign. Among undoped semimetals it had the measured sign in CoSi, NbP, NbAs, TaAs and ScAs, but on r²SCAN's bands not in Fe₂VAl.", "Doping only moves the Fermi level in the static crystal's bands, which is crude at 10²¹ per cm³. Phonon drag and polarons are left out, and whether the crystal can be so doped or so heated isn't calculated.", "The remaining notes are on the crystal's structure and ground state.", "r²SCAN+rVV10 puts Cu's and Ag's filled d levels too high, so such a compound's gap is typically 0.6 to 1.1 eV too narrow, and can close."], "caution": "Some of these results are doubtful; see the notes after them.", "structure": {"cell": {"a": 6.367, "c": 12.411}, "sites": [["Ag", "2a", 0, 0, 0], ["Cu", "2b", 0, 0, 0.5], ["Hg", "2c", 0, 0.5, 0.25], ["Sn", "2d", 0, 0.5, 0.75], ["Te", "8g", 0.2331, 0.2397, 0.6133]], "relaxed_in": "r²SCAN+rVV10", "starting_structure": "a calculated one from the Open Quantum Materials Database"}, "values": {"net_doping_per_cm3": [1e+18, 1e+19, 1e+20, 1e+21], "seebeck_coefficient_microvolt_per_K": {"300 K": [-11, -6, 29, 34], "600 K": [-26, -20, 36, 66], "900 K": [-32, -27, 26, 93]}, "seebeck_coefficient_with_scattering_by_density_of_states_microvolt_per_K": {"300 K": [-55, -51, -8, 3], "600 K": [-65, -65, -43, 8], "900 K": [-61, -61, -56, 7]}, "seebeck_coefficient_by_axis_microvolt_per_K": {"a": {"300 K": [-16, -11, 25, 35], "600 K": [-33, -27, 30, 67], "900 K": [-40, -35, 18, 94]}, "c": {"300 K": [0, 5, 36, 33], "600 K": [-12, -5, 49, 65], "900 K": [-14, -8, 44, 92]}}, "conductivity_over_relaxation_time_1e18_per_ohm_m_s": {"300 K": [7.2, 7.1, 8.0, 40], "600 K": [9.3, 9.2, 9.5, 39], "900 K": [12, 12, 12, 38]}, "conductivity_over_relaxation_time_by_axis_1e18_per_ohm_m_s": {"a": {"300 K": [7.5, 7.4, 7.9, 39], "600 K": [9.7, 9.5, 9.5, 39], "900 K": [13, 13, 12, 38]}, "c": {"300 K": [6.7, 6.7, 8.1, 41], "600 K": [8.6, 8.5, 9.4, 41], "900 K": [11, 11, 12, 39]}}, "undoped_seebeck_coefficient_microvolt_per_K": {"300 K": -12, "600 K": -27, "900 K": -32}, "undoped_seebeck_coefficient_with_scattering_by_density_of_states_microvolt_per_K": {"300 K": -56, "600 K": -65, "900 K": -61}, "undoped_seebeck_coefficient_by_axis_microvolt_per_K": {"a": {"300 K": -16, "600 K": -33, "900 K": -40}, "c": {"300 K": -1, "600 K": -12, "900 K": -14}}, "undoped_conductivity_over_relaxation_time_1e18_per_ohm_m_s": {"300 K": 7.2, "600 K": 9.3, "900 K": 12}, "undoped_conductivity_over_relaxation_time_by_axis_1e18_per_ohm_m_s": {"a": {"300 K": 7.5, "600 K": 9.7, "900 K": 13}, "c": {"300 K": 6.7, "600 K": 8.6, "900 K": 11}}, "undoped_carriers_of_each_sign_per_cm3": {"300 K": 3.7e+19, "600 K": 5.2e+19, "900 K": 7.8e+19}, "fermi_level_below_the_valence_band_top_eV": {"300 K": [0.06, 0.06, 0.13, 0.42], "600 K": [0.04, 0.05, 0.12, 0.41], "900 K": [0.03, 0.04, 0.09, 0.39]}, "conductivity_mass_in_electron_masses": {"300 K": [0.5, 0.5, 0.54, 0.7], "600 K": [0.54, 0.54, 0.57, 0.72], "900 K": [0.59, 0.59, 0.61, 0.74]}, "seebeck_mass_in_electron_masses": {"300 K": [0.61, 0.62, 0.65, 1.1], "600 K": [0.67, 0.67, 0.71, 1.1], "900 K": [0.77, 0.77, 0.8, 1.2]}, "highest_power_factor_over_relaxation_time_1e10_W_per_m_K2_s": {"300 K": 4.6, "600 K": 17, "900 K": 33}, "doping_at_that_power_factor_per_cm3": {"300 K": 1e+21, "600 K": 1e+21, "900 K": 1e+21}, "seebeck_coefficient_at_that_power_factor_microvolt_per_K": {"300 K": 34, "600 K": 66, "900 K": 93}, "with_a_coefficient_of_at_least_100_microvolt_per_K": {"highest_power_factor_over_relaxation_time_1e10_W_per_m_K2_s": {"900 K": 29}, "doping_at_that_power_factor_per_cm3": {"900 K": 7e+20}, "seebeck_coefficient_at_that_power_factor_microvolt_per_K": {"900 K": 100}}, "overlap_of_these_bands_eV": 0.2}, "ground_state": {"method": "r²SCAN+rVV10", "program": "dft", "energy_above_hull_meV_per_atom": 10, "magnetic_order": "none"}, "notes_on_the_results": {"notes": ["The undoped crystal's own electrons and holes change the coefficient by 10 μV/K or more up to 10²⁰ per cm³ at 300 K, up to 10²⁰ at 600 K and up to 10²⁰ at 900 K, and the second set's often at heavier doping and lower temperature too. Those values, of which some even have their sign reversed, hang on the overlap, and on giving electrons and holes the same relaxation time. r²SCAN can close a real gap. HSE06 gives these bands a gap of 0.11 eV.", "The bands have an overlap of 0.20 eV, against a gap or overlap of under 0.05 eV without spin–orbit coupling. A narrow gap or an overlap can change much with the method, and these results with it.", "Within 0.3 eV of their top, the valence bands have maxima at Γ (one valley).", "If the real crystal has a gap, even HSE06 may leave it too narrow or closed, since the structure was relaxed without one, which can move the bonds that set it.", "The undoped values hang on the overlap, and the coefficient above all on the assumption that electrons and holes have the same relaxation time.", "The highest power factor is sought among the dopings of 10¹⁷ to 10²¹ per cm³ that give the coefficient the carriers' own sign, and leave the Fermi level within 0.5 eV of the overlap. At 300, 600 and 900 K it is still rising at one of those limits. At 300, 600 and 900 K its coefficient is under 100 μV/K in size, so the carriers' own conduction of heat would leave a poor thermoelectric."]}, "run_times": {"this_property": ["r²SCAN single point, 2 runs (8 atoms): 12 s (36 k-points) and 45 s (432 k-points) on 4 vCPUs (AMD EPYC).", "r²SCAN single point with band energies, 2 runs (8 atoms, 200 k-points): 17 s (bands at 144 k-points) and 32 s (bands at 476 k-points) on 16 vCPUs (AMD EPYC).", "r²SCAN single point with band energies (8 atoms, 200 k-points, bands at 8 k-points): 38 s on 4 vCPUs (Intel Xeon).", "r²SCAN+SOC single point with band energies, 4 runs (8 atoms, 200 k-points): from 37 s (bands at 26 k-points) to 2.1 min (bands at 263 k-points) on 16 vCPUs (AMD EPYC), summing to 6.1 min.", "BoltzTraP2, band interpolation and Boltzmann transport (8 atoms, 12 bands, 619 irreducible k-points): 14 s on 4 vCPUs (AMD EPYC).", "BoltzTraP2, band interpolation and search for valleys (8 atoms, 12 bands, 619 irreducible k-points): 12 s on 4 vCPUs (AMD EPYC).", "Together these used 2.0 vCPU-hours."]}}